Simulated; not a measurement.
{"title": "SOCl₂ breaking its S–Cl bond, on bare bixbyite In₂O₃(111)", "sort": "an etchant's dissociation", "process": "chemical etching, by neutral molecules or atoms in a vacuum, with no ions, light or solvent", "equation": "the surface + SOCl₂(g) → Cl (on 2 In) + SOCl (on 1 In and 1 O), with the surface's In106–O115 parted", "notation": "A star marks an atom that is bound to the rest of the solid, a dot a dangling bond, and (g) one molecule or atom in the gas.", "surface": "bare bixbyite In₂O₃(111).", "molecules": ["SOCl₂, thionyl chloride"], "series": [{"series": "A molecule breaks one of its bonds on a bare surface (the surface: bare bixbyite In₂O₃(111))", "what_changes": "the etchant", "here": "SOCl₂"}, {"series": "A molecule breaks one of its bonds on a bare surface (the etchant: SOCl₂)", "what_changes": "the surface and its site", "here": "bare bixbyite In₂O₃(111)"}], "method": {"slab": "The slab was cut from the bulk crystal, with 3 trilayers, of which the lowest is held. Its back is bare and relaxed. For this record DFT relaxed all but the 40 held atoms of the slab's 120 (In₄₈O₇₂), in a periodic cell of 14.32 by 14.32 Å at 120° (1.78 nm²) that is 25 Å high. The cell's sides and the held atoms' places were set beforehand, with our DFT code, another plane-wave PAW code.", "dft": "Plane-wave PAW DFT in VASP 6.6.1, with a cutoff of 500 eV, the Γ point alone, Gaussian smearing of 0.01 eV and a dipole correction. Each gas is one molecule in a box, at the same cutoff. The PAW datasets are VASP's Cl_h, In_d, O_GW_new and S_h, whose projectors are applied in real space on slabs. Structures were converged on r²SCAN+rVV10's own forces, to 0.03 eV/Å unless a doubt says otherwise, by our optimiser, in which a learned potential only chooses the next point. Each energy is then a single point from a fresh start, with its total moment held at a whole number. Where a closed shell on a slab had orbitals that polarise easily, or a narrow gap, a start with opposed moments was tried too, and a triplet if that won, if the gap was narrow or, in r²SCAN+rVV10, if one atom had filled and empty levels close together. A molecule with a small gap was tried at other total moments. Other methods began from r²SCAN+rVV10's moments, and on a slab kept an open shell's total. The lowest state is given, and that search can miss a lower one. The values in HSE06-D3(BJ), rev-vdW-DF2 and RPBE are such single points on r²SCAN+rVV10's structures, and not those methods' own minima or saddles. RPBE has no dispersion term, so can put a state that dispersion binds, as it does a large adsorbed molecule, far too high. Short launches in RPBE start each run, seed its spins, and print the charges of r²SCAN+rVV10's orbitals, which they then hold still. Their energies and forces, of which VASP can warn, aren't used. HSE06's exact exchange is on VASP's coarser grid (PRECFOCK = Fast), which by an estimate puts about 1% of such cases off by 0.02 to 0.05 eV, or over 10% of a small value.", "search": "Paths were searched with the potential PET-MAD (PET-MAD-S 1.6, learned from r²SCAN without spin), with D3(BJ) added. From 9 choices of reacting atoms it relaxed 112 poses with the bonds half made, tried to climb from 21 of them to saddles, and drove the bonds from 10 other starts, and found 12 paths, repeats included. 5 of the lowest paths were then tried in DFT. The record gives one that runs downhill from the gas if there is one, and otherwise the lowest, preferring those without side reactions. Each saddle has a negative curvature in DFT, and was followed down on both sides. A lower path, or another reaction altogether, may exist. Any barrier between the gas and the path's start wasn't searched for in DFT. Beside those counts, a second search from 40 new starts, with another learned potential, offered DFT no further path. The lowest product was sought from poses of the whole gas, and then by 206 relaxations in another learned potential, with the fragments set down at random sites or as in like cases' products. DFT relaxed 3 of the forms that those searches gave. The times that are listed leave out those searches' runs on the potentials.", "zero_point_terms": "They are harmonic, from the vibrations of 12 atoms at and around the reacting bonds, with all the others held. DFT's are from central differences of 0.03 Å, which soften the turning of an X–H, so that a free H₂'s or HF's reads up to about 200i cm⁻¹. "}, "known_errors": ["This sort of step hasn't been checked against measurements. Where 17 saddles from the same search were set against experiments, mostly for small molecules on silicon and metals, r²SCAN+rVV10's energy from the gas was off by 0.38 eV on average (70% of their mean size), and too low in 16. These checks, and any counts of repeated searches, are from calculations in our DFT code, another code. The quickest 26 of 28 steps that were searched afresh in both codes had the same sort of outcome, though in one a search found only a part of the path. Their r²SCAN+rVV10 barriers and other energies differed by a mean 0.018 eV (under 2%), and by at most 0.05 eV but for two reaction energies (0.13 and 0.28 eV), whose searches probably found different products. The other 2 weren't compared.", "In a random 44 steps with a whole barrier, a harder search from another seed moved that by a mean 0.04 eV (3%), and lowered no highest saddle by over 0.05 eV, but in two it found only a barrier 0.3 or 0.5 eV (5 or 48%) higher. Of eight with a partial or stray path, it lowered one by 1.05 eV (75% of those barriers' mean). Of 11 with no barrier, it gave a saddle in one. ", "Energies are electronic ones, extrapolated to no smearing, with no zero-point, thermal or entropy terms and no spin–orbit coupling. They hold for this slab and coverage, and the slab's size wasn't varied for this case.", "The usual search tries only some starts, at nearby pairs of sites, so for a dissociation it can miss a much easier route, such as an attack from another side or by a farther atom."], "reacting_bonds": {"mechanism_searched": "One S–Cl bond parts. The halves were drawn towards open atoms of the surface, but are free to end anywhere, or to part further.", "site_and_mechanism": "with Cl drawn to In and S to O", "bonds_to_break": ["Cl123–S121"], "pairs_that_the_search_drew_together": ["In103–Cl123", "O115–S121"]}, "outcome": "One saddle was found on the path. The lowest product found with no other bond of the gas parted is another form of Cl (on 2 In) + SOCl (on 1 In and 1 O).", "values": [{"quantity": "barrier", "definition": "The energy of the saddle less that of the adsorbed complex. The path itself starts 0.14 eV above the latter, and no barrier between those two was calculated.", "eV": {"r²SCAN+rVV10": 0.19, "HSE06-D3(BJ)": 0.3, "rev-vdW-DF2": 0.15, "RPBE": 0.18}, "agreement": "The slab's 3 methods with dispersion span 0.15 eV, or 79% of r²SCAN+rVV10's value.", "zero_point_term_to_add_eV": {"r²SCAN+rVV10": -0.02}}, {"quantity": "saddle's energy from the gas", "definition": "The energy of the saddle less that of the reactants apart. It's negative where the saddle lies below the gas's level.", "eV": {"r²SCAN+rVV10": -0.87, "HSE06-D3(BJ)": -0.72, "rev-vdW-DF2": -0.74, "RPBE": 0.18}, "agreement": "The slab's 3 methods with dispersion agree on the sign, and span 0.15 eV, or 17% of r²SCAN+rVV10's value. RPBE, without dispersion, has the opposite sign to r²SCAN+rVV10.", "zero_point_term_to_add_eV": {"r²SCAN+rVV10": 0.0}}, {"quantity": "reverse barrier", "definition": "The energy of the saddle less that of the path's end.", "eV": {"r²SCAN+rVV10": 2.08, "HSE06-D3(BJ)": 2.35, "rev-vdW-DF2": 1.71, "RPBE": 1.6}, "agreement": "The slab's 3 methods with dispersion span 0.64 eV, or 31% of r²SCAN+rVV10's value.", "zero_point_term_to_add_eV": {"r²SCAN+rVV10": -0.04}}, {"quantity": "adsorption energy", "definition": "The energy of the adsorbed complex less that of the reactants apart. It's negative where the gas binds, before it reacts. Only places near the reacting sites were searched.", "eV": {"r²SCAN+rVV10": -1.06, "HSE06-D3(BJ)": -1.03, "rev-vdW-DF2": -0.89, "RPBE": 0.0}, "agreement": "The slab's 3 methods with dispersion agree on the sign, and span 0.17 eV, or 16% of r²SCAN+rVV10's value.", "zero_point_term_to_add_eV": {"r²SCAN+rVV10": 0.02}}, {"quantity": "reaction energy", "definition": "The energy of the path's end less that of the reactants apart. It's negative where the step releases energy. The product is the minimum in which this path ends, and may not be the lowest.", "eV": {"r²SCAN+rVV10": -2.95, "HSE06-D3(BJ)": -3.07, "rev-vdW-DF2": -2.45, "RPBE": -1.42}, "agreement": "The slab's 3 methods with dispersion agree on the sign, and span 0.62 eV, or 21% of r²SCAN+rVV10's value. RPBE, without dispersion, has the same sign as r²SCAN+rVV10.", "zero_point_term_to_add_eV": {"r²SCAN+rVV10": 0.04}}, {"quantity": "reaction energy to the lowest product found", "definition": "The energy of the same bond's splitting, to the lowest product of a separate search over sites and conformers, which a learned potential proposed and DFT relaxed. No path to that product was calculated. This case's series take this value. In it S121 is bonded to O122, O119 and Cl124; Cl123 is bonded to In99 and In103. The lowest product also has In105–O119 parted, which its energy includes.", "eV": {"r²SCAN+rVV10": -3.48, "HSE06-D3(BJ)": -3.65, "rev-vdW-DF2": -2.92, "RPBE": -1.85}, "agreement": "The slab's 3 methods with dispersion agree on the sign, and span 0.73 eV, or 21% of r²SCAN+rVV10's value. RPBE, without dispersion, has the same sign as r²SCAN+rVV10."}], "rate_constants": {"about": "log₁₀ of rates in s⁻¹ over one saddle at one site, by harmonic transition-state theory. Each takes its method's energies, and r²SCAN+rVV10's quantum vibrations of the atoms that the zero-point terms cover, with those under 50 cm⁻¹ raised to that. The spread is that of the methods with dispersion. It isn't the whole error, since tunnelling, other paths, anharmonic motion and the other atoms' entropy are left out. None is given where a barrier is too low for the theory, or from a molecule that the method binds by under 3kT. They haven't been checked against measurements, and aren't rates of growth or etching.", "tables": [{"of": "From the adsorbed complex over the saddle. The molecule can desorb instead, so this doesn't rank gases by how readily they react.", "rates": [{"celsius": 25, "log10_per_second": {"r²SCAN+rVV10": 9.6, "HSE06-D3(BJ)": 7.7, "rev-vdW-DF2": 10.2, "RPBE": null}, "spread_in_decades": 2.5}, {"celsius": 250, "log10_per_second": {"r²SCAN+rVV10": 11.0, "HSE06-D3(BJ)": 9.9, "rev-vdW-DF2": 11.3, "RPBE": null}, "spread_in_decades": 1.4}, {"celsius": 600, "log10_per_second": {"r²SCAN+rVV10": 11.7, "HSE06-D3(BJ)": 11.0, "rev-vdW-DF2": 11.9, "RPBE": null}, "spread_in_decades": 0.9}]}, {"of": "Backwards from the path's end over the saddle.", "rates": [{"celsius": 25, "log10_per_second": {"r²SCAN+rVV10": -22.1, "HSE06-D3(BJ)": -26.6, "rev-vdW-DF2": -15.8, "RPBE": -14.0}, "spread_in_decades": 10.8}, {"celsius": 250, "log10_per_second": {"r²SCAN+rVV10": -7.1, "HSE06-D3(BJ)": -9.7, "rev-vdW-DF2": -3.5, "RPBE": -2.5}, "spread_in_decades": 6.2}, {"celsius": 600, "log10_per_second": {"r²SCAN+rVV10": 0.9, "HSE06-D3(BJ)": -0.7, "rev-vdW-DF2": 3.0, "RPBE": 3.7}, "spread_in_decades": 3.7}]}]}, "states": {"about": "All of these are r²SCAN+rVV10's, unless a key names another method. An atom's number is its place in the cell, and a bonded neighbour is any atom within about 1.3 times the sum of the covalent radii, which at a saddle can be a mere contact. Energies count from the surface before the step, with any arriving gas far away. An imaginary wavenumber is from DFT's curvature along a direction that the optimiser's model gave, so its size is roughly a lower limit. A slab's gap and edges are those of the whole thin slab at its k-points, surface states and underside included, so they aren't the material's own. Where a molecule has no bound empty level, its LUMO is a state of its box. The dipole is the whole cell's, and is positive where its positive end is on top. Bader's charges are from VASP's smooth valence density, in basins that critic2 found, and in tests lay up to 0.23 e from those of our DFT code (about 6% of Si's, and 10% of H's). ", "in_order": [{"state": "the surface before the step", "is": "a minimum", "bonded_neighbours_Å": {"In103": "O118 2.11, O83 2.14, O115 2.16, O85 2.16, O88 2.17", "O115": "In106 2.10, In103 2.16, In98 2.16"}, "bader_charges_e": {"In103": 1.86, "O115": -1.24}, "gap_eV": {"r²SCAN+rVV10": 1.39, "HSE06-D3(BJ)": 2.35}, "band_edges_from_the_vacuum_eV": {"r²SCAN+rVV10": {"highest_filled": -6.52, "lowest_empty": -5.13}, "HSE06-D3(BJ)": {"highest_filled": -7.22, "lowest_empty": -4.87}}, "dipole_e_Å": -0.04}, {"state": "the arriving gas", "is": "a molecule of SOCl₂", "lengths_Å": {"Cl123–S121": 2.09}, "bonded_neighbours_Å": {"S121": "O122 1.43, Cl124 2.09, Cl123 2.09", "Cl123": "S121 2.09"}, "bader_charges_e": {"S121": 1.7, "Cl123": -0.27}, "homo_lumo_gap_eV": {"r²SCAN+rVV10": 4.42, "HSE06-D3(BJ)": 5.37}}, {"state": "the adsorbed complex", "is": "a minimum off the path, the lowest that was found with the gas whole, which may lie at another site", "energy_eV": -1.06, "lengths_Å": {"Cl123–S121": 2.13, "Cl124–In97": 2.76, "O122–In102": 2.46}, "bonded_neighbours_Å": {"In97": "O90 2.10, O71 2.17, O85 2.17, O114 2.17, O91 2.20, Cl124 2.76", "In102": "O89 2.12, O114 2.13, O75 2.16, O110 2.16, O91 2.27, O122 2.46", "S121": "O122 1.46, Cl123 2.13, Cl124 2.23", "O122": "S121 1.46, In102 2.46", "Cl123": "S121 2.13", "Cl124": "S121 2.23, In97 2.76"}, "bader_charges_e": {"In97": 1.9, "In102": 1.93, "S121": 1.72, "O122": -1.19, "Cl123": -0.3, "Cl124": -0.34, "sum over the atoms from the gas": -0.12}, "gap_eV": {"r²SCAN+rVV10": 1.43, "HSE06-D3(BJ)": 2.4}, "dipole_e_Å": -0.14, "other_bonds_since_the_reactants": "In97–Cl124 and In102–O122 formed"}, {"state": "the path's start", "is": "a minimum", "energy_eV": -0.92, "lengths_Å": {"Cl123–S121": 2.25, "In103–Cl123": 2.82, "O115–S121": 2.27}, "other_bonds_since_the_reactants": "In106–O122 formed"}, {"state": "the saddle", "is": "a saddle", "energy_eV": -0.87, "lengths_Å": {"Cl123–S121": 2.47, "In103–Cl123": 2.72, "O115–S121": 2.0}, "bonded_neighbours_Å": {"In103": "O118 2.11, O85 2.12, O88 2.16, O83 2.16, O115 2.29, Cl123 2.72", "O115": "S121 2.00, In106 2.22, In103 2.29, In98 2.29", "S121": "O122 1.45, O115 2.00, Cl124 2.18, Cl123 2.47", "Cl123": "S121 2.47, In103 2.72"}, "bader_charges_e": {"In103": 1.9, "O115": -1.15, "S121": 1.75, "Cl123": -0.47, "sum over the atoms from the gas": -0.22}, "gap_eV": {"r²SCAN+rVV10": 1.42, "HSE06-D3(BJ)": 2.39}, "dipole_e_Å": -0.43, "other_bonds_since_the_reactants": "In106–O122 formed"}, {"state": "the path's end", "is": "a minimum", "energy_eV": -2.95, "lengths_Å": {"Cl123–S121": 3.56, "In103–Cl123": 2.69, "O115–S121": 1.54}, "bonded_neighbours_Å": {"In103": "O118 2.09, O85 2.10, O88 2.13, O83 2.18, O115 2.43, Cl123 2.69", "O115": "S121 1.54, In98 2.40, In103 2.43", "S121": "O122 1.48, O115 1.54, Cl124 2.12", "Cl123": "In103 2.69, In99 2.69"}, "bader_charges_e": {"In103": 1.9, "O115": -1.31, "S121": 2.12, "Cl123": -0.66, "sum over the atoms from the gas": -0.09}, "gap_eV": {"r²SCAN+rVV10": 1.43, "HSE06-D3(BJ)": 2.4}, "dipole_e_Å": -0.29, "other_bonds_since_the_reactants": "In99–Cl123 and In106–O122 formed, and In106–O115 parted"}]}, "structures": {"about": "Positions in Å of the reacting groups and the atoms that hold them, with the vacuum along +z. The minima and saddles are r²SCAN+rVV10's. The slab is periodic in its plane, so two bonded atoms may be printed a cell apart.", "the path's start": "O83 12.66 0.97 11.93; O85 10.65 -1.74 12.11; O88 9.07 0.73 12.35; In98 12.81 2.95 12.87; In99 7.08 0.07 12.89; In103 11.03 0.14 13.05; In106 8.91 2.89 13.15; O115 10.90 2.24 13.73; O118 12.58 -0.97 13.98; S121 10.38 2.04 15.93; O122 9.21 2.85 15.67; Cl123 9.68 -0.06 15.52; Cl124 10.31 1.85 18.05", "the saddle": "O83 12.61 0.98 11.96; O85 10.65 -1.76 12.10; O88 9.10 0.78 12.32; In98 12.82 2.95 12.86; In99 7.13 0.05 12.92; In103 11.00 0.09 13.08; In106 8.88 2.91 13.13; O115 10.88 2.24 13.83; O118 12.58 -0.98 13.98; S121 10.37 1.96 15.75; O122 9.19 2.79 15.59; Cl123 9.41 -0.26 15.27; Cl124 10.45 1.92 17.93", "the path's end": "O83 12.50 1.02 12.02; O85 10.65 -1.78 12.08; O88 9.19 0.93 12.39; In98 12.92 2.96 12.82; In99 7.20 -0.03 13.04; In103 10.95 -0.01 13.17; In106 8.69 2.94 13.14; O115 11.16 2.16 14.24; O118 12.58 -1.01 14.00; S121 10.52 2.32 15.63; O122 9.09 2.59 15.36; Cl123 9.02 -0.81 14.85; Cl124 11.31 4.17 16.29"}, "run_times": ["search for the step's paths with the learned potential PET-MAD and D3(BJ) (124 atoms): 7,242 s on 16 vCPUs (AMD EPYC).", "starts for a second search with the learned potential PET-MAD and D3(BJ) (124 atoms): 501 s on 8 vCPUs (AMD EPYC).", "searches for saddles and their ends with a learned potential, and not DFT (124 atoms): 117 s on one shared H100.", "r²SCAN+rVV10 relaxation in VASP, with the learned potential PET-MAD choosing the steps, 7 runs (120 to 124 atoms): 770 to 1,116 s each on 32 vCPUs (AMD EPYC, Intel Xeon).", "r²SCAN+rVV10 single point in VASP, after a rough start in RPBE, 10 runs (120 to 124 atoms): 571 to 840 s each on 32 vCPUs (AMD EPYC, Intel Xeon).", "r²SCAN+rVV10 relaxation of a molecule in VASP, with the learned potential PET-MAD choosing the steps (4 atoms): 264 s on 8 vCPUs (Intel Xeon).", "r²SCAN+rVV10 single point of a molecule in VASP, after a rough start in RPBE (4 atoms): 111 s on 8 vCPUs (AMD EPYC).", "r²SCAN+rVV10 search for saddles and their ends in VASP, with the learned potential PET-MAD choosing the steps (124 atoms): 12,309 s on 32 vCPUs (AMD EPYC).", "rev-vdW-DF2 single point in VASP, after a rough start in RPBE, 5 runs (120 to 124 atoms): 319 to 689 s each on 16 vCPUs (AMD EPYC).", "RPBE single point in VASP, after a rough start in RPBE, 5 runs (120 to 124 atoms): 256 to 631 s each on 16 vCPUs (AMD EPYC, Intel Xeon).", "HSE06-D3(BJ) single point in VASP, after a rough start in RPBE, 5 runs (120 to 124 atoms): 1,067 to 2,213 s each on 32 vCPUs (AMD EPYC).", "rev-vdW-DF2 single point of a molecule in VASP, after a rough start in RPBE (4 atoms): 52 s on 8 vCPUs (AMD EPYC).", "RPBE single point of a molecule in VASP, after a rough start in RPBE (4 atoms): 28 s on 8 vCPUs (AMD EPYC).", "HSE06-D3(BJ) single point of a molecule in VASP, after a rough start in RPBE (4 atoms): 40 s on 8 vCPUs (AMD EPYC).", "r²SCAN+rVV10 force constants by finite differences in VASP, 4 runs (120 to 124 atoms): 9,352 to 22,801 s each on 32 vCPUs (AMD EPYC).", "r²SCAN+rVV10 force constants by finite differences in VASP (4 atoms): 886 s on 8 vCPUs (AMD EPYC)."]}